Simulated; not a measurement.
{"formula": "YbBe13", "space_group": "Fm-3c", "property": "orbital make-up of the electronic states", "method": {"name": "r²SCAN, with Löwdin's projections of the states", "program": "our DFT code", "known_error": "In our tests on 61 crystals, our DFT code and VASP agreed within 0.05 eV on a centre and 1 point on a share nine times in ten, but another choice of orbitals often changes a share by 10 to 60% of itself, and typically moves a centre by 0.1 eV, or by 0.3 for an early metal's d and 0.7 for a metal's p."}, "notes": ["Our DFT code projects the states on free atoms' orbitals, made orthogonal by Löwdin's method, and our own script averages over energy, so counts and shares are approximate.", "A shell's centre is the mean energy of the middle 80% of its filled states, over all its element's atoms, and its marks are the means around their 10% and 90% points. Its count includes its share of the bonds, so a formally empty shell has one too.", "Energies are from the Fermi level, and states are counted down to −12 eV, or −17 for Yb 5d. A shell may have gaps between its marks, so its centre is a mean and needn't be a level. Weight in a distant band can pull a mark far out, and the centre too.", "Densities of states are of both spins, and are converged to about 5%, except beside narrow peaks and in dips. Those at the Fermi level are averaged over about 0.1 eV, so beside a steep edge they take in its tail.", "The d shell of Yb is wide enough to take in part of the neighbours' states, so its weight in the filled states and at the Fermi level can be too high.", "These states are calculated without spin–orbit coupling, which would split Yb 4f.", "The remaining notes are on the crystal's structure and ground state.", "r²SCAN binds trivalent Yb too weakly, by about 0.6 eV for each Yb atom beyond its usual error, and divalent YbCl₂ by 0.4, in our tests against measurement. It also puts Yb's filled 4f levels too high, which narrows the gap of a compound of divalent Yb or closes it."], "caution": "Some of these results are doubtful; see the notes after them.", "values": {"filled_shells": {"Yb 5d": {"electrons_per_atom": 1.8, "centre_eV": -3.12, "lower_mark_eV": -7.6, "upper_mark_eV": -0.7}, "Yb 4f": {"electrons_per_atom": 13.6, "centre_eV": -0.3, "lower_mark_eV": -0.4, "upper_mark_eV": -0.2}}, "states_at_the_fermi_level_per_eV_per_atom": 0.19, "mean_states_per_eV_per_atom_in_ranges_from_the_fermi_level": {"−1.5 to 0 eV": 0.79, "−0.3 to 0 eV": 1.71, "0 to 0.3 eV": 0.23, "0 to 1.5 eV": 0.16}, "shares_at_the_fermi_level_percent": {"Yb 4f": 33, "Yb 5d": 14, "the rest": 53}, "states_at_the_fermi_level_per_eV_per_atom_of_its_element": {"Yb 5d": 0.37, "Yb 4f": 0.9}}, "structure": {"cell": {"a": 10.161}, "sites": [["Yb", "8a", 0.25, 0.25, 0.25], ["Be", "8b", 0, 0, 0], ["Be", "96i", 0, 0.1137, 0.1769]], "relaxed_in": "r²SCAN", "starting_structure": "a calculated one from the Materials Project"}, "ground_state": {"method": "r²SCAN", "program": "our DFT code", "energy_above_hull_meV_per_atom": 0, "magnetic_order": "none"}, "notes_on_the_results": {"notes": ["Within 1.5 eV of the Fermi level the density of states, per eV and atom and averaged over about 0.1 eV, is highest (4.75) at −0.30 eV. It stays above half of that from −0.38 to −0.23 eV. Within 1.5 eV of the Fermi level it is lowest (0.094) at −0.65 eV.", "The rest of the states lies in shells that aren't named, such as most elements' outer s, or in no orbital, as between the atoms. At the Fermi level it is so large that the named shells are a poor description. Most metals' empty p shells aren't projected on, so their neighbours' counts and shares take in part of that weight.", "The remaining notes are on the crystal's structure and ground state.", "Spin–orbit coupling takes the ground state's density of states at the Fermi level from 0.19 to 0.32 per eV per atom."]}, "run_times": {"this_property": ["Our DFT code, r²SCAN single point with density of states (28 atoms, 6×6×6 k-mesh, 11×11×11 k-mesh for the density of states): 12 s on 16 vCPUs (AMD EPYC)."]}}